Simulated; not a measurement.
{"formula": "Tl2YScS4", "space_group": "P2/m", "property": "Bader charges", "method": {"name": "r²SCAN+rVV10, with Bader's analysis of the density", "program": "our DFT code", "known_error": "In our tests on over 100 crystals, our DFT code's and VASP's mean charges of an element differed by 0.01 e in the median, and by about 0.3 e at most, in perchlorates, where our DFT code's match a calculation with all the electrons."}, "notes": ["A Bader charge is not an oxidation state: in a salt it's usually smaller, and in an alloy it also counts how the atoms share the space.", "Our own script averages the atoms' charges, and gives any maximum of the density on a bond between two like atoms of a non-metal or metalloid to those atoms.", "The values leave out spin–orbit coupling.", "The remaining notes are on the crystal's structure and ground state.", "Without spin–orbit coupling, a narrow gap in r²SCAN+rVV10 of a compound of Sb, Te, Hg or Tl can be too wide as well as too narrow.", "With spin–orbit coupling a gap in r²SCAN+rVV10 is usually too narrow, so it needn't be nearer the real one than the gap without."], "structure": {"cell": {"a": 6.728, "b": 3.885, "c": 7.773, "beta": 106.73}, "sites": [["Tl", "1a", 0, 0, 0], ["Tl", "1e", 0.5, 0.5, 0], ["Y", "1f", 0, 0.5, 0.5], ["Sc", "1g", 0.5, 0, 0.5], ["S", "2m", 0.2446, 0, 0.6976], ["S", "2n", 0.2806, 0.5, 0.3074]], "relaxed_in": "r²SCAN+rVV10", "starting_structure": "a calculated one from the Alexandria database"}, "values": {"mean_charges_e": {"Tl": 0.62, "Y": 2.01, "Sc": 1.88, "S": -1.28}, "mean_basin_volumes_Å3": {"Tl": 28.4, "Y": 14.2, "Sc": 10.4, "S": 28.3}}, "ground_state": {"method": "r²SCAN+rVV10", "program": "our DFT code", "energy_above_hull_meV_per_atom": 13, "magnetic_order": "none"}, "run_times": {"this_property": ["Our DFT code, r²SCAN+rVV10 single point with Bader charges (8 atoms, 200 k-points): 30 s on 4 vCPUs (AMD EPYC)."]}}